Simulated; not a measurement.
{"formula": "Rb2LiGeBr5", "space_group": "Cmc2_1", "property": "Bader charges", "method": {"name": "r²SCAN+rVV10, with Bader's analysis of the density", "program": "our DFT code", "known_error": "In our tests on over 100 crystals, our DFT code's and VASP's mean charges of an element differed by 0.01 e in the median, and by about 0.3 e at most, in perchlorates, where our DFT code's match a calculation with all the electrons."}, "notes": ["Sites are numbered by element in the order of the structure's list, and are given only where an element's atoms differ by 0.05 e or more.", "A Bader charge is not an oxidation state: in a salt it's usually smaller, and in an alloy it also counts how the atoms share the space.", "Our own script averages the atoms' charges, and gives any maximum of the density on a bond between two like atoms of a non-metal or metalloid to those atoms.", "The remaining notes are on the crystal's structure and ground state.", "The gap of a halide in r²SCAN+rVV10 is typically 25 to 35% too narrow, by our tests."], "values": {"mean_charges_e": {"Rb": 0.84, "Li": 0.9, "Ge": 1.01, "Br": -0.72}, "charges_of_unlike_sites_e": {"Br1": -0.81, "Br2": -0.62, "Br3": -0.67, "Br4": -0.65, "Br5": -0.84}, "mean_basin_volumes_Å3": {"Rb": 27.9, "Li": 3.9, "Ge": 18.4, "Br": 40.9}}, "structure": {"cell": {"a": 4.297, "b": 19.478, "c": 13.543}, "sites": [["Rb", "4a", 0, 0.1026, 0], ["Rb", "4a", 0, 0.1283, 0.3843], ["Li", "4a", 0, 0.4362, 0.2302], ["Ge", "4a", 0, 0.2133, 0.6672], ["Br", "4a", 0, 0.0588, 0.634], ["Br", "4a", 0, 0.2775, 0.0301], ["Br", "4a", 0, 0.3071, 0.3076], ["Br", "4a", 0, 0.3461, 0.6878], ["Br", "4a", 0, 0.4994, 0.3853]], "relaxed_in": "r²SCAN+rVV10", "starting_structure": "a calculated one from the Alexandria database"}, "ground_state": {"method": "r²SCAN+rVV10", "program": "our DFT code", "energy_above_hull_meV_per_atom": 26, "magnetic_order": "none"}, "run_times": {"this_property": ["Our DFT code, r²SCAN+rVV10 single point with Bader charges (18 atoms, 80 k-points): 22 s on 16 vCPUs (Intel Xeon)."]}}